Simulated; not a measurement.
{"formula": "CsBaTiF6", "space_group": "Imma", "property": "Bader charges", "method": {"name": "r²SCAN+U (U = 1.4 eV on Ti), with Bader's analysis of the density", "program": "our DFT code", "known_error": "In our tests on over 100 crystals, our DFT code's and VASP's mean charges of an element differed by 0.01 e in the median, and by about 0.3 e at most, in perchlorates, where our DFT code's match a calculation with all the electrons."}, "notes": ["Sites are numbered by element in the order of the structure's list, and are given only where an element's atoms differ by 0.05 e or more.", "A Bader charge is not an oxidation state: in a salt it's usually smaller, and in an alloy it also counts how the atoms share the space.", "Our own script averages the atoms' charges, and gives any maximum of the density on a bond between two like atoms of a non-metal or metalloid to those atoms.", "The remaining notes are on the crystal's structure and ground state.", "In our tests on five chlorides and bromides, the gap in r²SCAN with a U was up to 1.5 eV too narrow. We have tested no fluoride, whose gap may be several eV too narrow.", "r²SCAN+U can choose the wrong magnetic order, or give one to a crystal that really has none.", "A U can give moments to a compound with one d electron that really has none, as it does the metal SrVO₃, and VO₂, whose ions really pair."], "caution": "The crystal's structure or ground state is in some doubt; see the notes after the results.", "values": {"mean_charges_e": {"Cs": 0.94, "Ba": 1.73, "Ti": 2.19, "F": -0.81}, "charges_of_unlike_sites_e": {"F1": -0.81, "F2": -0.86, "F3": -0.8}, "mean_basin_volumes_Å3": {"Cs": 37.7, "Ba": 24.5, "Ti": 8.2, "F": 16.8}}, "structure": {"cell": {"a": 7.743, "b": 8.514, "c": 10.591}, "sites": [["Cs", "4e", 0, 0.25, 0.5936], ["Ba", "4a", 0, 0, 0], ["Ti", "4c", 0.25, 0.25, 0.25], ["F", "4e", 0, 0.25, 0.1841], ["F", "4e", 0, 0.25, 0.8729], ["F", "16j", 0.2131, 0.0847, 0.3746]], "relaxed_in": "r²SCAN+U (U = 1.4 eV on Ti)", "starting_structure": "a calculated one from the Alexandria database"}, "ground_state": {"method": "r²SCAN+U", "program": "our DFT code", "energy_above_hull_meV_per_atom": 37, "magnetic_order": "ferromagnetic", "kind_of_order_is_decided_in_this_method": false}, "notes_on_the_results": {"notes": ["The remaining notes are on the crystal's structure and ground state.", "The magnetic order is undecided, since the lowest states are too close to rank with confidence."]}, "run_times": {"this_property": ["Our DFT code, r²SCAN+U single point with Bader charges (18 atoms, 128 k-points, spin-polarised): 26 s on 16 vCPUs (Intel Xeon)."]}}